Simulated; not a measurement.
{"formula": "ScWB2", "space_group": "P2/c", "property": "optical response and colour of a metal", "method": {"name": "r²SCAN", "program": "dft", "known_error": "In our tests on 21 metals, its reflectance near 633 nm missed the measured one by 4 percentage points in the median, but by 19 to 28 in copper, TiN and AuAl₂, and in an earlier test by 38 in VN."}, "notes": ["The spectrum is that of independent particles, without local fields or spin–orbit coupling. The free electrons' damping isn't calculated, but taken as 0.1 eV. The transitions between bands are smeared by 0.1 eV, and their lifetimes, which would smooth peaks and dips, are left out.", "A reflectance is a flat surface's at normal incidence, and the colour is that of its mirror reflection in daylight. They and ε are means over polarisations. The film is free-standing and has that mean ε, and the sunlight is AM1.5G. The sphere is far smaller than the wavelength, and a value for a range is a mean over photon energy.", "The lowest plasmon is taken as the first energy at which ε₁ rises through zero with an ε₂ under 2, or under 5 if that zero is sharp. The strongest peak of energy loss can lie far higher. Over 8 eV ε₁ often grazes zero, so the plasmon can be many eV wide, and another zero could have counted. Its energy hasn't been tested against measurement."], "values": {"unscreened_plasma_energy_of_free_electrons_eV": 3.37, "least_unscreened_plasma_energy_over_polarisations_eV": 3.2, "polarisation_of_plasmon_and_onset": "none, as they are those of the mean ε", "lowest_plasmon_eV": 21.66, "interband_onset_eV": null, "reflectance_percent": {"450 nm": 48, "550 nm": 47, "633 nm": 49, "650 nm": 49}, "permittivity_at_633_nm": {"ε1": 6.7, "ε2": 19}, "interband_ε2": {"0.5 eV": 48, "0.75 eV": 28, "1 eV": 22, "1.25 eV": 22, "1.5 eV": 19, "2 eV": 19, "3 eV": 17, "5 eV": 9.9}, "colour_CIELAB": {"L*": 75, "a*": 1, "b*": -1, "C*": 2}, "sunlight_absorbed_by_an_opaque_piece_percent": 48, "daylight_through_a_10_nm_film_percent": 24, "width_of_hyperbolic_range_eV": 0.0, "absorption_of_a_small_sphere_in_water_um2_per_um3": {"400 to 700 nm": 12, "700 to 1350 nm": 5.4}, "mean_interband_ε2_from_800_to_2500_nm": 26}, "structure": {"cell": {"a": 4.501, "b": 4.56, "c": 9.003, "beta": 104.38}, "sites": [["Sc", "4g", 0.1996, 0.1268, 0.1482], ["W", "4g", 0.3054, 0.3769, 0.8579], ["B", "4g", 0.1568, 0.3708, 0.5601], ["B", "4g", 0.3474, 0.1326, 0.4484]], "relaxed_in": "r²SCAN", "starting_structure": "a calculated one from the Alexandria database"}, "ground_state": {"method": "r²SCAN", "program": "dft", "energy_above_hull_meV_per_atom": 103, "magnetic_order": "none"}, "notes_on_the_results": {"notes": ["The free electrons' plasma energy is 3.37 eV (3.5 nearly perpendicular to the ab plane, 3.4 along b and 3.2 at 5° from a). The mean ε₁ first rises through zero at 0.90 eV, but with an ε₂ of 23 that is too damped to count as a plasmon. The lowest zero that is sharp, or has little loss, is the plasmon at 21.66 eV.", "The mean ε₂ of the transitions between bands is already over 1 at 0.3 eV, the lowest energy that is looked at, so no onset is given. A clear window, in which it stays under 1 just above the plasmon, is looked for only where the plasmon lies under 5 eV.", "At 633 nm, depending on the polarisation, the reflectance runs from 46 to 51%, a contrast of 6 points by the unrounded values.", "The absorption of a small sphere of it in water has no strong, clear peak between 0.5 and 5 eV, but rises to 42 μm² per μm³ by 5 eV. The sphere's plasmon needs ε₁ near −3.5 and a small ε₂.", "From 5.84 eV to 6.92 eV, ε₁ is negative for one polarisation and positive for another, and that is the widest of several such stretches. But to count as hyperbolic it has to be larger in size than ε₂ in both, and no such range is 0.05 eV wide. Within that stretch it comes nearest at 6.20 eV, where ε is −1.2 + 9.0i at 33° from a and 1.1 + 8.5i at 19° from c."]}, "run_times": {"this_property": ["r²SCAN single point with independent-particle optics (16 atoms, 320 k-points, 160-point k-mesh for the optics, 163 bands, k·p interpolation between the k-points): 56 s on 16 vCPUs (AMD EPYC)."]}}